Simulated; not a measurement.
{"formula": "Li4Al3Si3O12Cl", "space_group": "P-43n", "property": "phonon spectrum", "method": {"name": "harmonic phonons by finite displacements in r²SCAN", "program": "The DFT code for the forces and phonopy 4.13 for the interpolation, with our own scripts for the force constants and sums", "known_error": "In our tests of r²SCAN on insulators without moments, the highest optical frequency at Γ, without any longitudinal shift, was typically 1.3% from the measured one (91 crystals) and the entropy at 298 K 1.2% (62), with nine in ten within about 6 and 4%, but one soft polar mode was 30% too low."}, "notes": ["The force constants are from frozen waves at 4 distinct wavevectors, on a superlattice that is at least 16 Å across.", "The LO–TO splitting is from Born charges and ε∞ found by perturbation theory with r²SCAN.", "The optical frequencies at Γ are without the shift of the longitudinal modes.", "The sums over the modes are given whether or not the crystal survives to each temperature, and leave out anharmonicity and thermal expansion.", "An instability between the calculated wavevectors could be missed, as could a weak one to a uniform strain.", "The Debye temperature is that of a Debye spectrum with the same mean frequency, and can lie far from the usual one, which rests on the sound waves.", "The dispersion's lines are in the reciprocal axes of the conventional cell, and run from Γ up to the wave that doubles the primitive cell. A point with * is interpolated, which is least sure for the lowest branches, and can make a real mode imaginary. At ζ = 0 the longitudinal modes have their shift for that direction. Only the lowest and the highest modes are listed, and … stands for the rest.", "The remaining notes are on the crystal's structure and ground state.", "The gap in r²SCAN is typically 20 to 30% too narrow, by our tests."], "values": {"has_imaginary_modes": false, "highest_frequency_cm-1": 1052, "optical_frequencies_at_gamma_cm-1": [104, 104, 104, 114, 114, 114, 130, 130, 130, 156, 156, 156, 165, 165, 165, 178, 178, 178, 190, 190, 194, 207, 207, 207, 209, 209, 209, 228, 228, 228, 261, 261, 261, 275, 275, 275, 278, 290, 290, 295, 295, 295, 304, 304, 304, 305, 319, 319, 319, 326, 326, 326, 335, 335, 345, 345, 345, 351, 351, 351, 360, 369, 369, 392, 392, 392, 409, 417, 417, 417, 434, 434, 440, 440, 440, 447, 447, 447, 450, 450, 450, 479, 479, 479, 527, 527, 546, 548, 565, 565, 609, 609, 609, 659, 659, 669, 669, 669, 701, 701, 701, 744, 749, 749, 749, 764, 764, 764, 767, 767, 767, 926, 939, 941, 941, 941, 949, 949, 949, 954, 954, 954, 964, 964, 964, 966, 966, 981, 981, 981, 1027, 1027, 1041, 1041, 1041], "highest_longitudinal_frequency_at_gamma_cm-1": 1052, "frequencies_at_zone_boundary_cm-1": {"X": [80, 80, 84, 84, 106, 106, 114, 114, 114, 114, 118, 118, 133, 133, 158, 158, 163, 163, 173, 173, 182, 182, 182, 182, 195, 195, 225, 225, 232, 232, 241, 241, 249, 249, 259, 259, 265, 265, 276, 276, 282, 282, 294, 294, 294, 294, 310, 310, 312, 312, 325, 325, 329, 329, 337, 337, 347, 347, 351, 351, 353, 353, 358, 358, 370, 370, 380, 380, 399, 399, 403, 403, 425, 425, 432, 432, 445, 445, 452, 452, 456, 456, 462, 462, 478, 478, 512, 512, 543, 543, 557, 557, 575, 575, 630, 630, 647, 647, 666, 666, 692, 692, 707, 707, 736, 736, 744, 744, 770, 770, 771, 771, 775, 775, 940, 940, 940, 940, 943, 943, 948, 948, 957, 957, 960, 960, 964, 964, 976, 976, 981, 981, 1027, 1027, 1038, 1038, 1047, 1047], "M": [81, 81, 84, 91, 101, 102, 105, 105, 112, 115, 117, 123, 141, 141, 152, 152, 159, 169, 176, 176, 186, 186, 189, 189, 199, 199, 217, 222, 222, 222, 239, 240, 240, 242, 245, 252, 260, 275, 281, 287, 287, 287, 291, 301, 304, 306, 307, 307, 310, 318, 325, 325, 330, 330, 334, 344, 345, 346, 355, 355, 363, 363, 370, 370, 371, 374, 374, 379, 380, 385, 397, 402, 409, 412, 412, 422, 422, 425, 435, 462, 462, 473, 473, 473, 477, 502, 532, 532, 534, 544, 558, 560, 580, 580, 615, 616, 634, 648, 670, 670, 682, 704, 717, 724, 724, 726, 742, 746, 746, 747, 776, 776, 792, 792, 936, 937, 941, 941, 942, 947, 952, 952, 954, 954, 964, 964, 966, 966, 974, 974, 974, 976, 1025, 1031, 1034, 1037, 1048, 1048], "R": [104, 104, 104, 104, 104, 104, 110, 110, 110, 110, 110, 110, 130, 130, 130, 130, 176, 176, 176, 176, 176, 176, 178, 178, 178, 178, 207, 207, 254, 254, 259, 259, 259, 259, 259, 259, 267, 267, 267, 267, 267, 267, 299, 299, 299, 299, 299, 299, 320, 320, 347, 347, 347, 347, 347, 347, 352, 352, 352, 352, 359, 359, 359, 359, 359, 359, 385, 385, 385, 385, 385, 385, 414, 414, 414, 414, 414, 414, 420, 420, 466, 466, 466, 466, 534, 534, 534, 534, 534, 534, 579, 579, 579, 579, 579, 579, 668, 668, 668, 668, 668, 668, 737, 737, 737, 737, 737, 737, 747, 747, 747, 747, 807, 807, 940, 940, 940, 940, 940, 940, 961, 961, 961, 961, 962, 962, 962, 962, 962, 962, 980, 980, 1036, 1036, 1036, 1036, 1036, 1036]}, "dispersion_cm-1": {"(ζ, 0, 0)": {"ζ = 0": [0, 0, 0, 104, 104, 104, 114, 114, 117, 130, 130, 130, 156, 156, 156, 165, 165, 165, 178, 178, 178, 190, 190, 194, 207, 207, 207, 209, 209, 209, 228, 228, 228, 261, 261, "…", 966, 966, 981, 981, 981, 1027, 1027, 1041, 1041, 1041, 1052], "ζ = 1/4*": [43, 43, 62, 103, 103, 104, 114, 114, 114, 121, 121, 129, 147, 157, 157, 164, 164, 164, 168, 177, 179, 179, 190, 190, "…", 1027, 1027, 1040, 1040, 1043, 1050], "ζ = 1/2": [80, 80, 84, 84, 106, 106, 114, 114, 114, 114, 118, 118, 133, 133, 158, 158, 163, 163, 173, 173, 181, 181, 182, 182, 195, 195, 225, 225, 232, 232, "…", 976, 976, 981, 981, 1027, 1027, 1038, 1038, 1047, 1047]}, "(ζ, ζ, 0)": {"ζ = 0": [0, 0, 0, 104, 104, 104, 114, 114, 117, 130, 130, 130, 156, 156, 156, 165, 165, 165, 178, 178, 178, 190, 190, 194, 207, 207, 207, 209, 209, 209, 228, 228, 228, 261, 261, "…", 966, 966, 981, 981, 981, 1027, 1027, 1041, 1041, 1041, 1052], "ζ = 1/4*": [45, 60, 94, 97, 104, 106, 111, 112, 112, 116, 119, 119, 141, 150, 157, "…", 1029, 1038, 1039, 1044, 1049], "ζ = 1/2": [81, 81, 84, 91, 101, 102, 105, 105, 112, 115, 117, 123, 141, 141, 152, 152, 159, 169, 176, 176, "…", 1025, 1031, 1034, 1037, 1048, 1048]}, "(ζ, ζ, ζ)": {"ζ = 0": [0, 0, 0, 104, 104, 104, 114, 114, 117, 130, 130, 130, 156, 156, 156, 165, 165, 165, 178, 178, 178, 190, 190, 194, 207, 207, 207, 209, 209, 209, 228, 228, 228, 261, 261, "…", 966, 966, 981, 981, 981, 1027, 1027, 1041, 1041, 1041, 1052], "ζ = 1/4*": [61, 61, 98, 98, 105, 107, 111, 111, 113, 113, 114, 122, 139, 148, 148, 153, 153, 173, 173, 177, 177, 183, 190, 190, 190, "…", 980, 1029, 1029, 1039, 1039, 1043, 1044], "ζ = 1/2": [104, 104, 104, 104, 104, 104, 110, 110, 110, 110, 110, 110, 130, 130, 130, 130, 176, 176, 176, 176, 176, 176, 178, 178, 178, 178, 207, 207, 254, 254, 259, 259, 259, 259, 259, 259, 267, 267, 267, 267, 267, 267, 299, 299, 299, 299, 299, 299, 320, 320, 347, 347, 347, 347, 347, 347, 352, 352, 352, 352, 359, 359, 359, 359, 359, 359, 385, 385, 385, 385, 385, 385, "…", 940, 940, 940, 940, 940, 940, 961, 961, 961, 961, 962, 962, 962, 962, 962, 962, 980, 980, 1036, 1036, 1036, 1036, 1036, 1036]}}, "density_of_states": {"bin_width_cm-1": 100, "percent_of_modes": [3, 16, 14, 18, 10, 6, 6, 9, 0, 13, 4]}, "mean_frequency_cm-1": 481, "mean_frequency_by_element_cm-1": {"Li": 338, "Al": 492, "Si": 600, "O": 527, "Cl": 112}, "debye_temperature_of_the_mean_frequency_K": 923, "widest_gap_cm-1": 119, "branch_groups": [{"branches": 114, "range_cm-1": [0, 807], "kinetic_energy_percent": {"O": 48, "Li": 21, "Al": 15, "Si": 10}}, {"branches": 18, "range_cm-1": [926, 981], "kinetic_energy_percent": {"O": 72, "Si": 23}}, {"branches": 6, "range_cm-1": [1025, 1052], "kinetic_energy_percent": {"O": 64, "Si": 33}}], "zero_point_energy_meV_per_atom": 89.4, "vibrational_free_energy_meV_per_atom": {"50 K": 89, "100 K": 88, "200 K": 82, "298 K": 70, "600 K": 1, "1000 K": -143}, "vibrational_entropy_J_per_K_mol_atoms": {"50 K": 0.7, "100 K": 3.1, "200 K": 9.2, "298 K": 14.9, "600 K": 28.4, "1000 K": 40.1}, "isochoric_heat_capacity_J_per_K_mol_atoms": {"50 K": 1.7, "100 K": 5.7, "200 K": 12.2, "298 K": 16.3, "600 K": 21.8, "1000 K": 23.7}, "isochoric_specific_heat_at_298_K_J_per_g_K": 0.893, "mean_on_site_force_constant_N_per_m": {"Li": 50, "Al": 487, "Si": 776, "O": 348, "Cl": 29}, "rms_displacement_along_one_axis_at_298_K_Å": {"Li": 0.121, "Al": 0.076, "Si": 0.072, "O": 0.089, "Cl": 0.137}, "rms_displacement_along_one_axis_at_0_K_Å": {"Li": 0.089, "Al": 0.045, "Si": 0.042, "O": 0.056, "Cl": 0.067}}, "structure": {"cell": {"a": 8.425}, "sites": [["Li", "8e", 0.1743, 0.1743, 0.1743], ["Al", "6c", 0.25, 0.5, 0], ["Si", "6d", 0.25, 0, 0.5], ["O", "24i", 0.0927, 0.3683, 0.6433], ["Cl", "2a", 0, 0, 0]], "relaxed_in": "r²SCAN", "starting_structure": "a calculated one from the Materials Project"}, "ground_state": {"method": "r²SCAN", "program": "dft", "energy_above_hull_meV_per_atom": 5, "magnetic_order": "none"}, "notes_on_the_results": {"notes": ["The zone's boundary is listed only where a wave doubles the cell. The softest mode there has 42% of its kinetic energy on O, 21% on Cl, 18% on Si and 13% on Al, and moves the atoms mostly across the wavevector. Cl moves furthest."]}, "run_times": {"this_property": ["r²SCAN single point (46 atoms, 16 k-points): 20 s on 4 vCPUs (AMD EPYC).", "r²SCAN single point, 56 runs: from 9 s (46 atoms, 16 k-points) to 26 s (92 atoms, 8 k-points) on 16 vCPUs (AMD EPYC), summing to 17 min.", "r²SCAN DFPT permittivity and Born charges with their ground state (46 atoms, 3×3×3 k-mesh, further k-points of its own for the field's response): 21 s on 16 vCPUs (AMD EPYC).", "phonopy, phonon spectrum and thermal properties from given force constants (46 atoms): 5 s on 4 vCPUs (AMD EPYC).", "phonopy, phonon density of states from given force constants (46 atoms): 2 s on 4 vCPUs (AMD EPYC).", "phonopy, phonon dispersion from given force constants (46 atoms): 2 s on 4 vCPUs (AMD EPYC).", "Together these used 4.6 vCPU-hours."]}}